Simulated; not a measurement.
{"formula": "Sc6RuRh5", "space_group": "Cmmm", "property": "optical response and colour of a metal", "method": {"name": "r²SCAN", "program": "dft", "known_error": "In our tests on 21 metals, its reflectance near 633 nm missed the measured one by 4 percentage points in the median, but by 19 to 28 in copper, TiN and AuAl₂, and in an earlier test by 38 in VN."}, "notes": ["The spectrum is that of independent particles, without local fields or spin–orbit coupling. The free electrons' damping isn't calculated, but taken as 0.1 eV. The transitions between bands are smeared by 0.1 eV, and their lifetimes, which would smooth peaks and dips, are left out.", "A reflectance is a flat surface's at normal incidence, and the colour is that of its mirror reflection in daylight. They and ε are means over polarisations. The film is free-standing and has that mean ε, and the sunlight is AM1.5G. The sphere is far smaller than the wavelength, and a value for a range is a mean over photon energy. The dip is the lowest clear local minimum from 390 to 750 nm, and its place is only rough.", "The lowest plasmon is taken as the first energy at which ε₁ rises through zero with an ε₂ under 2, or under 5 if that zero is sharp. The strongest peak of energy loss can lie far higher. Over 8 eV ε₁ often grazes zero, so the plasmon can be many eV wide, and another zero could have counted. Its energy hasn't been tested against measurement."], "structure": {"cell": {"a": 4.531, "b": 13.587, "c": 6.419}, "sites": [["Sc", "4k", 0, 0, 0.2474], ["Sc", "8n", 0, 0.3346, 0.2485], ["Ru", "2b", 0.5, 0, 0], ["Rh", "2c", 0.5, 0, 0.5], ["Rh", "4i", 0, 0.1672, 0], ["Rh", "4j", 0, 0.1672, 0.5]], "relaxed_in": "r²SCAN", "starting_structure": "a calculated one from the Alexandria database"}, "values": {"unscreened_plasma_energy_of_free_electrons_eV": 4.41, "least_unscreened_plasma_energy_over_polarisations_eV": 4.28, "polarisation_of_plasmon_and_onset": "none, as they are those of the mean ε", "lowest_plasmon_eV": 10.77, "interband_onset_eV": null, "reflectance_percent": {"450 nm": 32, "550 nm": 44, "633 nm": 59, "650 nm": 61}, "permittivity_at_633_nm": {"ε1": -6.3, "ε2": 11}, "dip_in_reflectance": {"wavelength_nm": 420, "reflectance_percent": 32}, "interband_ε2": {"0.5 eV": 100, "0.75 eV": 60, "1 eV": 47, "1.25 eV": 29, "1.5 eV": 19, "2 eV": 10, "3 eV": 7.8, "5 eV": 14}, "plasmonic_quality_−ε1/ε2_at_633_nm": 0.58, "colour_CIELAB": {"L*": 73, "a*": 8, "b*": 16, "C*": 17}, "sunlight_absorbed_by_an_opaque_piece_percent": 40, "daylight_through_a_10_nm_film_percent": 43, "width_of_hyperbolic_range_eV": 0.0, "absorption_of_a_small_sphere_in_water_um2_per_um3": {"400 to 700 nm": 21, "700 to 1350 nm": 5.0}, "mean_interband_ε2_from_800_to_2500_nm": 48}, "ground_state": {"method": "r²SCAN", "program": "dft", "energy_above_hull_meV_per_atom": 0, "magnetic_order": "none"}, "notes_on_the_results": {"notes": ["The free electrons' plasma energy is 4.41 eV (4.4 along a, 4.3 along b and 4.6 along c). The mean ε₁ first rises through zero at 2.38 eV, but with an ε₂ of 8.2 that is too damped to count as a plasmon. The lowest zero that is sharp, or has little loss, is the plasmon at 10.77 eV.", "Up to 8 eV, the mean ε₂ of the transitions between bands has local peaks of 100 at 0.5 eV and 22 at 4.5 eV. It is already over 1 at 0.3 eV, the lowest energy that is looked at, so no onset is given. A clear window, in which it stays under 1 just above the plasmon, is looked for only where the plasmon lies under 5 eV.", "Between 0.5 and 5 eV, a small sphere of it in water absorbs with its most prominent peak at 2.28 eV, where its cross-section for each volume is 27 μm² per μm³ and ε is −1.4 + 8.4i for the polarisation that absorbs most. By 5 eV that cross-section has risen further, to 35. The sphere's plasmon needs ε₁ near −3.5 and a small ε₂."]}, "run_times": {"this_property": ["r²SCAN single point with independent-particle optics (12 atoms, 320 k-points, 80-point k-mesh for the optics, 204 bands, k·p interpolation between the k-points): 2.8 min on 4 vCPUs (AMD EPYC)."]}}